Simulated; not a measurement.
{"formula": "Y2C", "space_group": "Cmcm", "property": "magnetic ground state among collinear orders", "method": {"name": "r²SCAN", "program": "dft", "known_error": "On metals with no moment on V to Ni or in an f shell in our tests, it told rightly whether a magnet has a net moment or is an antiferromagnet in 4 of 7, gave moments to 7 of 18 that have no magnetic order, and made weak magnets' moments several times too large. Its competing phases and elements may have used any of our builds. Put on one zero, their energies agreed within 0.13 meV per atom in nine of ten, but about one magnetic run in fifty ended in another state."}, "notes": ["r²SCAN can give a metal moments that are too large, or that the real one lacks, and can choose the wrong order."], "caution": "Some of these results are doubtful; see the notes after them.", "structure": {"cell": {"a": 3.572, "b": 15.439, "c": 5.138}, "sites": [["Y", "4c", 0, 0.0828, 0.25], ["Y", "4c", 0, 0.3, 0.25], ["C", "4c", 0, 0.6871, 0.25]], "relaxed_in": "r²SCAN", "starting_structure": "a calculated one from the Alexandria database"}, "values": {"magnetic_order": "ferromagnetic", "kind_of_order_is_decided_in_this_method": false, "net_moment_μB_per_formula_unit": 0.14, "magnetisation_T": 0.023, "spin_polarisation_at_fermi_level_percent": -8, "list_of_orders": [{"order": "parallel spins", "energy_meV_per_magnetic_atom": 0}, {"order": "no moments", "energy_meV_per_magnetic_atom": 42}]}, "ground_state": {"method": "r²SCAN", "program": "dft", "energy_above_hull_meV_per_atom": 84}, "notes_on_the_results": {"notes": ["A rougher run with slight opposed spins ended close enough in energy to parallel spins that those may not be the lowest, so the kind of order isn't decided.", "By their coarse meshes of k-points, the list's energies can be several meV off.", "The polarisation is averaged over about 0.1 eV, and is negative since it favours the minority spin.", "The crystal lies 84 meV per atom above another structure of this formula, a measured one (COD 1531888) in space group R-3m.", "The moment lies between the atoms.", "This is the lowest state found from seven collinear starts. The list's distances and energies, per magnetic atom, are from rougher runs with fewer k-points, on the structure relaxed from parallel spins. With the two compared states relaxed and with the full k-points, the best other state lies 40 meV per magnetic atom higher. Most of the moment lies outside the spheres of the atoms that count as magnetic, so these energies aren't couplings between those atoms' spins. One rougher run, whose opposed spins are slight within the atomic spheres, ended 19.8 meV per magnetic atom above parallel spins, and isn't counted among the other states. So parallel spins may lead by less or not at all. The atoms that count as magnetic here are half of the Y."]}}